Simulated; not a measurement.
{"formula": "Y4CSe3", "space_group": "Cmmm", "property": "band gap", "method": {"name": "HSE06, without phonons or spin–orbit coupling", "program": "dft", "known_error": "In our tests HSE06 closed several narrow gaps, of up to 0.3 eV, and an optical one of 0.75 eV. A zero can also be false where the real crystal has a lower symmetry."}, "notes": ["The calculation keeps the crystal's symmetry, so it could miss a gap that needs orbitals or charges to order, or atoms to pair."], "values": {"band_gap_eV": 0.0}, "structure": {"cell": {"a": 8.076, "b": 11.277, "c": 3.904}, "sites": [["Y", "4g", 0.2891, 0, 0], ["Y", "4j", 0, 0.2771, 0.5], ["C", "2c", 0.5, 0, 0.5], ["Se", "2d", 0, 0, 0.5], ["Se", "4e", 0.25, 0.25, 0]], "relaxed_in": "r²SCAN", "starting_structure": "a calculated one from the Alexandria database"}, "ground_state": {"method": "r²SCAN", "program": "dft", "energy_above_hull_meV_per_atom": 12, "band_gap_eV": 0.0, "magnetic_order": "none"}, "run_times": {"this_property": ["HSE06 single point with band energies (8 atoms, 105 k-points, bands at 8 k-points): 26 s on 16 vCPUs (AMD EPYC)."]}}